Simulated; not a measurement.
{"formula": "Cu2InAlS4", "space_group": "I-4", "property": "point defect", "of": {"defect": "S vacancy"}, "method": {"name": "HSE06 supercell at one k-point, with the atoms held where r²SCAN left them after a search in PBEsol, and corrected for its size", "program": "VASP 6.6.1, with our DFT code for the band gap and the permittivities, and pydefect 0.10.1 for the correction", "known_error": "Seven anion vacancies' levels were 0.5 eV from measured ones on average."}, "notes": ["Charges from +2 to −2 were calculated, in a supercell of 48 atoms whose images lie 10.1 Å apart. There, at one mean-value k-point, away from Γ, VASP relaxed 13 defect structures with PBEsol, and then, with r²SCAN, the best at each charge that the defect held. A relaxation stops, often at its first step in the second functional, once it is predicted to gain under 4 meV more in the first or 8 meV in the second, and that gain is counted. One that runs out of steps may have up to 50 meV left. The size correction (after Kumagai and Oba) uses a static permittivity of 9.2 to 9.7 by axis.", "The remaining notes are on the crystal's structure and ground state.", "r²SCAN puts Cu's and Ag's filled d levels too high, so such a compound's gap is typically 0.6 to 1.1 eV too narrow, and can close."], "structure": {"cell": {"a": 5.406, "c": 10.805}, "sites": [["Cu", "2a", 0, 0, 0], ["Cu", "2c", 0, 0.5, 0.25], ["In", "2b", 0, 0, 0.5], ["Al", "2d", 0, 0.5, 0.75], ["S", "8g", 0.2319, 0.2399, 0.8674]], "relaxed_in": "r²SCAN", "starting_structure": "a calculated one from the Materials Project"}, "values": {"host_band_gap_eV": 2.06, "stable_charges": [0], "transition_levels": []}, "ground_state": {"method": "r²SCAN", "program": "our DFT code", "energy_above_hull_meV_per_atom": 5, "magnetic_order": "none"}, "notes_on_the_results": {"notes": ["VASP then ran HSE06 on three of the defect's structures and on the perfect cell, with the atoms held. Those are the states that were stable in r²SCAN or might become so, and the hybrid hasn't tested any other charge. The valence-band top is the perfect cell's highest level, moved by r²SCAN's step from its k-point to the true top, and the gap of 2.1 eV is HSE06's by our DFT code.", "The defect is neutral at every Fermi level, with no level found in the gap. No positive state was found to be stable in the gap. No negative state was found to be stable in the gap (though the crossing (0/−1) lies only 0.18 eV inside the conduction band).", "Counting from the valence-band top, the study from r²SCAN's energies, in the same gap, has no level in the gap.", "At a charge of 0, its nearest Al (at first 2.27 Å away) moves about 0.1 Å inwards, its 2 nearest Cu (at first 2.31 Å away) move about 0.55 Å outwards, and its nearest In (at first 2.48 Å away) moves about 0.75 Å inwards."]}, "run_times": {"this_property": ["Our DFT code, r²SCAN single point (8 atoms, 75 k-points): 6 s on 4 vCPUs (Intel Xeon 6975P-C).", "Our DFT code, HSE06 single point (8 atoms, 5×5×5 k-mesh): 42 s on 16 vCPUs (AMD EPYC).", "Our DFT code, r²SCAN single point with band energies (8 atoms, 128 k-points, bands at 4 k-points): 8 s on 4 vCPUs (AMD EPYC).", "Our DFT code, r²SCAN DFPT Γ-point phonons, permittivity and Born charges with their ground state (8 atoms, 128 k-points, further k-points of its own for the field's response): 32 s on 16 vCPUs (AMD EPYC 9R45).", "pydefect, finite-size charge corrections, 13 runs: 2 to 3 s each on 4 vCPUs (AMD EPYC), summing to 29 s.", "Its runs, timed or not, include those on the perfect crystal, and the semilocal search for the defect's structures."]}}